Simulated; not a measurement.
{"formula": "C4H6PtS6", "space_group": "P2_1/c", "property": "relaxed structure and formation energy", "method": {"name": "r²SCAN+rVV10", "program": "dft", "known_error": "On molecular and organic crystals with hydrogen in our tests, none with a Hubbard U, it put 14 formation energies 0.1 eV per atom below their measured enthalpies, and made volumes 5% too small, on average. Its competing phases and elements may have used any of our builds. Put on one zero, their energies agreed within 0.13 meV per atom in nine of ten, but about one magnetic run in fifty ended in another state."}, "notes": ["The values with spin–orbit coupling rest on a further run, with no atom moved. All the others leave it out.", "The hull is built from a list of measured and predicted phases of these elements, in the same method. Most of those were relaxed by a learned potential and then loosely by DFT, which in a few left the potential's cell as it was.", "In our tests the cohesive energies of 22 transition metals missed by 0.4 eV per atom on average, and a compound carries its elements' errors in proportion.", "The formation energy leaves out zero-point energy, which matters with so much hydrogen.", "The cohesive energy is relative to free atoms, and not to free molecules.", "An organic compound can lie far above the hull and still keep, since its bonds change only over high barriers.", "The groups are judged by their atoms' distances, and leave out bonds to metals.", "A label such as C1 counts that element's sites, in the structure's order."], "caution": "Some of these results are doubtful; see the notes after them.", "structure": {"cell": {"a": 5.83, "b": 6.16, "c": 14.9, "beta": 113.02}, "sites": [["Pt", "2a", 0, 0, 0], ["C", "4e", 0.1895, 0.0849, 0.7663], ["C", "4e", 0.4282, 0.0004, 0.8416], ["H", "4e", 0.0508, 0.1019, 0.7985], ["H", "4e", 0.1146, -0.0244, 0.7039], ["H", "4e", 0.2208, 0.2432, 0.7403], ["S", "4e", 0.2258, 0.1866, 0.5146], ["S", "4e", 0.3251, 0.6682, 0.6189], ["S", "4e", 0.4238, 0.7498, 0.384]], "relaxed_in": "r²SCAN+rVV10", "before_relaxation": {"source": "a measured one from the Crystallography Open Database", "space_group": "P2_1/c", "cell": {"a": 5.978, "b": 6.194, "c": 14.907, "beta": 113.39}, "sites": [["Pt", "2a", 0, 0, 0], ["C", "4e", 0.2028, 0.0902, 0.7682], ["C", "4e", 0.438, 0.0072, 0.8433], ["H", "4e", 0.067, 0.0395, 0.7838], ["H", "4e", 0.1823, 0.0371, 0.7035], ["H", "4e", 0.2052, 0.2484, 0.7683], ["S", "4e", 0.2243, 0.1924, 0.512], ["S", "4e", 0.3173, 0.6668, 0.6196], ["S", "4e", 0.4306, 0.7417, 0.3893]]}}, "values": {"formation_energy_eV_per_atom": -0.089, "energy_above_hull_meV_per_atom": 102, "cohesive_energy_eV_per_atom": 4.17, "band_gap_eV": 1.19, "gap_is_direct": false, "least_direct_gap_eV": 1.23, "density_g_per_cm3": 2.98, "volume_Å3_per_atom": 14.48, "magnetic_order": "none", "formation_energy_with_spin_orbit_eV_per_atom": -0.086, "band_gap_with_spin_orbit_eV": 1.16, "least_direct_gap_with_spin_orbit_eV": 1.21, "covalent_groups_of_non_metals_per_formula_unit": {"C2H3S3": 2}, "dimensions_of_bonding": 0, "is_polar": false, "nearest_neighbours_Å": {"C–H": 1.09, "C–C": 1.5, "C–S": 1.67, "S–S": 2.05, "Pt–S": 2.28}, "neighbours": {"Pt": "4 S (2 at 2.28 and 2 at 2.30 Å) [PtS₄ square]", "C1": "3 H at 1.09 Å and 1 C at 1.50 Å", "C2": "1 C at 1.50 Å and 2 S at 1.67 and 1.68 Å", "H1, H2 and H3": "1 C at 1.09 Å", "S1": "1 S at 2.05 Å and 1 Pt at 2.30 Å (S–S–Pt 106°)", "S2": "1 C at 1.68 Å and 1 Pt at 2.28 Å (C–S–Pt 109°)", "S3": "1 C at 1.67 Å and 1 S at 2.05 Å (C–S–S 107°)"}, "lowest_mixture_of_other_formulas": [{"formula": "CH4", "space_group": "I-43m", "share_of_atoms": 0.441, "formation_energy_eV_per_atom": -0.258, "structure_is_from": "the Materials Project"}, {"formula": "S", "share_of_atoms": 0.235}, {"formula": "PtS2", "space_group": "P-3m1", "share_of_atoms": 0.176, "formation_energy_eV_per_atom": -0.444, "structure_is_from": "the Materials Project"}, {"formula": "C", "share_of_atoms": 0.147}], "energy_above_that_mixture_meV_per_atom": 102}, "measured": ["Measured at 100 K: a = 5.978 Å, b = 6.194 Å, c = 14.907 Å and β = 113.39° (Mas-Ballesté et al., Dalton Transactions, 2009; COD 7024341). The relaxed volume is 2.8% smaller. In the measured cell, the relaxed fractional coordinates put every atom but H within 0.09 Å of its measured place, and every H within 0.56 Å. A measured place of H is often rough, above all where it was found with X-rays, which hardly see H and put it too near the atom that it is bonded to."], "notes_on_the_results": {"notes": ["DFT reaches this structure both by itself and after a learned potential has taken the relaxation's first steps. No distortion of lower symmetry was looked for, except any that an order of spins or orbitals brings, so the crystal may be unstable against one.", "The strongest bonds, judged by their lengths, form separate PtC₄H₆S₆ groups, and the shortest contact between those is H–H at 2.49 Å. Between atoms other than H it is S–S at 3.39 Å.", "The formation energy is relative to fcc Pt, graphite, H₂ molecules and orthorhombic S₈.", "No moments survive from a start with parallel spins.", "The band gap is indirect, from the zone-boundary point k = (0.5, 0, 0) to a point near k = (0.5, 0.37, 0). The least direct gap lies at a point near k = (0.5, 0.23, 0). Here k is in the reciprocal axes of the conventional cell.", "In our tests on crystals of molecules, so narrow a gap in r²SCAN+rVV10 was typically 25 to 40% narrower than HSE06's."]}, "run_times": {"relaxation_and_ground_state": ["The learned potential PET-MAD, first guess at the structure, which DFT may not use (34 atoms): 15 s on 4 vCPUs (Intel Xeon).", "r²SCAN+rVV10 single point, 2 runs (34 atoms, 18 k-points, spin-polarised): 5 to 9 s each on 16 vCPUs.", "r²SCAN+rVV10 single point (34 atoms, 18 k-points): 18 s on 4 vCPUs (Intel Xeon).", "r²SCAN+rVV10 relaxation, 5 runs (34 atoms): from 7 s (18 k-points, 2 steps) to 20 s (18 k-points, 19 steps) on 16 vCPUs, summing to 74 s.", "r²SCAN+rVV10 single point with band energies, 3 runs (34 atoms, 18 k-points): from 5 s (bands at 30 k-points) to 19 s (bands at 59 k-points) on 16 vCPUs, summing to 31 s.", "r²SCAN+rVV10+SOC single point with band energies (34 atoms, 18 k-points, bands at 16 k-points): 30 s on 16 vCPUs (Intel Xeon).", "Together these used 42 vCPU-minutes."]}}